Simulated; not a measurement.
{"formula": "K3AuSn4", "space_group": "Pmmn", "property": "surface energy and band edges", "of": {"face": "(0 1 0)", "termination": "K, with Sn at 1.54 Å beneath it as cut"}, "method": {"name": "r²SCAN on a slab, with HSE06 for the band edges that are marked so", "program": "dft", "known_error": "In our tests on ten faces, ionisation energies were on average 0.4 eV off in HSE06 and 0.8 in r²SCAN, and up to 1.1 and 1.7 too low (MgO), and seven faces' affinities 0.3 and 0.4 eV off on average, and up to 0.9 and 1.2; the surface energy is untested."}, "notes": ["The band edges are the crystal's own, and leave out the face's states in the gap.", "The cut parts a slightly buckled plane of atoms, and a face that ends in the whole plane can have very different values.", "The cut breaks 17.4 K–Sn (3.67 to 3.84 Å) bonds per nm², besides 4.3 K–Au (3.36 Å) and 4.3 K–K (4.15 Å) contacts, for the two new faces together.", "The slab is bare and stoichiometric. A learned potential (PET-OMat) chose its cut and starting positions, from which r²SCAN relaxed it, with its middle held. A reconstruction may have been missed.", "The values leave out spin–orbit coupling.", "The remaining notes are on the crystal's structure and ground state.", "In an intermetallic compound, boride, carbide or silicide of a transition metal, the gap in r²SCAN can be too wide as well as too narrow."], "values": {"surface_energy_J_per_m2": 0.3, "ionisation_energy_eV": 2.09, "electron_affinity_eV": 1.46, "ionisation_energy_hse06_eV": 2.24, "electron_affinity_hse06_eV": 1.45, "gap_at_face_eV": 0.47, "filled_surface_states_above_valence_top_eV": 0.15, "tensile_surface_stress_averaged_over_directions_N_per_m": 0.1, "outer_atoms_move_out_from_slab_middle_A": {"K": -0.35}}, "structure": {"origin_choice": 2, "cell": {"a": 6.995, "b": 12.625, "c": 6.582}, "sites": [["K", "2a", 0.25, 0.25, 0.0616], ["K", "4e", 0.25, 0.005, 0.6698], ["Au", "2b", 0.25, 0.75, 0.8142], ["Sn", "4e", 0.25, 0.6268, 0.1665], ["Sn", "4f", 0.5257, 0.25, 0.5391]], "relaxed_in": "r²SCAN", "starting_structure": "a calculated one from the Materials Project", "slab": {"atoms": 32, "thickness_A": 25.2, "surface_cell": {"a": 6.58, "b": 7.0, "gamma": 90.0}}}, "ground_state": {"method": "r²SCAN", "program": "dft", "energy_above_hull_meV_per_atom": 0, "magnetic_order": "none"}, "notes_on_the_results": {"notes": ["Another cut of this face gives 0.25 J/m²."]}, "run_times": {"this_property": ["The learned potential PET-OMat, first guess at the structure, which DFT may not use (16 atoms): 11 s on 4 vCPUs (AMD EPYC).", "The learned potential PET-OMat, screening and relaxations of candidate slabs, 3 runs (at most 128 atoms): from 29 s (1 face) to 6.6 min (13 faces) on 16 vCPUs, summing to 8.0 min.", "r²SCAN single point, 13 runs: from 10 s (16 atoms, 25 k-points, cell with vacuum) to 2.3 min (48 atoms, 36 k-points, cell with vacuum) on 16 vCPUs, summing to 7.8 min.", "r²SCAN single point, 5 runs (16 atoms): from 18 s (9 k-points, cell with vacuum) to 39 s (60 k-points) on 4 vCPUs, summing to 2.1 min.", "r²SCAN relaxation in a fixed cell, 8 runs (cell with vacuum): from 25 s (16 atoms, 16 k-points, 7 steps) to 2.1 min (48 atoms, 8 k-points, 6 steps) on 16 vCPUs (AMD EPYC), summing to 6.9 min.", "r²SCAN single point with band energies, 4 runs (cell with vacuum): from 32 s (32 atoms, 25 k-points, bands at 16 k-points) to 93 s (48 atoms, 10 k-points, bands at 17 k-points) on 16 vCPUs (AMD EPYC), summing to 3.9 min.", "r²SCAN single point with band energies, 2 runs (16 atoms, bands at 1 k-point): 25 s (32 k-points) and 29 s (54 k-points) on 4 vCPUs (AMD EPYC).", "HSE06 single point (16 atoms, 32 k-points): 39 s on 32 vCPUs (AMD EPYC).", "HSE06 single point, 4 runs (cell with vacuum): from 28 s (16 atoms, 9 k-points) to 2.2 min (32 atoms, 6 k-points) on 16 vCPUs (AMD EPYC), summing to 4.8 min.", "Together these used 8.9 vCPU-hours.", "These runs were for 5 cuts of its faces together."]}}